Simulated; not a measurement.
{"formula": "YPtSi", "space_group": "I4_1md", "property": "relaxed structure and formation energy", "method": {"name": "r²SCAN", "program": "dft", "known_error": "On alloys and other crystals with few anions or none in our tests, it missed measured formation enthalpies by 0.05 eV per atom and volumes by 1.5% on average. Its competing phases and elements may have used any of our builds. Put on one zero, their energies agreed within 0.13 meV per atom in nine of ten, but about one magnetic run in fifty ended in another state."}, "notes": ["A learned potential took the relaxation's first steps, and DFT finished it. No distortion of lower symmetry was looked for, except any that an order of spins or orbitals brings, so the crystal may be unstable against one.", "The values with spin–orbit coupling rest on a further run, with no atom moved. All the others leave it out.", "The hull is built from a list of measured and predicted phases of these elements, in the same method. Most of those were relaxed by a learned potential and then loosely by DFT, which in a few left the potential's cell as it was.", "In our tests the cohesive energies of 22 transition metals missed by 0.4 eV per atom on average, and a compound carries its elements' errors in proportion.", "The states at the Fermi level are averaged over about 0.1 eV.", "The formation energy is relative to hcp Y (ferromagnetic in r²SCAN, unlike the real metal; the moments lower that metal by about 40 meV per Y atom), fcc Pt and diamond Si."], "values": {"formation_energy_eV_per_atom": -1.279, "energy_above_hull_meV_per_atom": 13, "cohesive_energy_eV_per_atom": 6.1, "band_gap_eV": 0.0, "states_at_fermi_level_per_eV_per_atom": 0.52, "unenhanced_sommerfeld_coefficient_mJ_per_K2_per_mol_of_atoms": 1.22, "density_g_per_cm3": 8.62, "volume_Å3_per_atom": 20.03, "magnetic_order": "none", "formation_energy_with_spin_orbit_eV_per_atom": -1.275, "band_gap_with_spin_orbit_eV": 0.0, "states_at_fermi_level_with_spin_orbit_per_eV_per_atom": 0.53, "dimensions_of_bonding": 3, "is_polar": true, "nearest_neighbours_Å": {"Pt–Si": 2.37, "Y–Pt": 3.11}, "neighbours": {"Y": "6 Pt (2 at 3.11 and 4 at 3.15 Å) and 6 Si (4 at 3.12 and 2 at 3.17 Å)", "Pt": "3 Si (2 at 2.37 and 1 at 2.38 Å) and 6 Y (2 at 3.11 and 4 at 3.15 Å)", "Si": "3 Pt (2 at 2.37 and 1 at 2.38 Å) and 6 Y (4 at 3.12 and 2 at 3.17 Å)"}, "lowest_mixture_of_other_formulas": [{"formula": "Y3Pt2Si3", "space_group": "Cmcm", "share_of_atoms": 0.533, "formation_energy_eV_per_atom": -1.193, "structure_is_by_analogy": true}, {"formula": "Y2Pt3Si2", "space_group": "Pbam", "share_of_atoms": 0.467, "formation_energy_eV_per_atom": -1.297, "structure_is_by_analogy": true}], "energy_above_that_mixture_meV_per_atom": -38}, "structure": {"cell": {"a": 4.105, "c": 14.263}, "sites": [["Y", "4a", 0, 0, 0], ["Pt", "4a", 0, 0, 0.414], ["Si", "4a", 0, 0, 0.581]], "relaxed_in": "r²SCAN", "before_relaxation": {"source": "a calculated one from the Alexandria database", "space_group": "I4_1md", "cell": {"a": 4.115, "c": 14.353}, "sites": [["Y", "4a", 0, 0, 0], ["Pt", "4a", 0, 0, 0.4147], ["Si", "4a", 0, 0, 0.5812]]}}, "notes_on_the_results": {"notes": ["The crystal lies 13 meV per atom above another structure of this formula, one built by analogy with a form of YPdSi, in space group Pmmn. That structure has a formation energy of −1.292 eV per atom and 18.6 Å³ per atom, and is listed with 24 atoms in its primitive cell. On its own mesh of k-points, that structure's gap is zero in r²SCAN.", "Another structure of this formula, one from the Materials Project in space group Pnma, lies 5 meV per atom below the crystal, which counts as a tie, and its volume is about 7% smaller.", "The relaxed crystal is itself among the listed phases, one built by analogy with a form of GdPtSi.", "No lower state came from starting with parallel or opposed spins."]}, "run_times": {"relaxation_and_ground_state": ["The learned potential PET-MAD, first guess at the structure, which DFT may not use (6 atoms): 16 s on 4 vCPUs (Intel Xeon).", "r²SCAN single point, 7 runs (6 atoms): from 10 s (288 k-points, light settings) to 29 s (288 k-points, spin-polarised, light settings) on 4 vCPUs (Intel Xeon), summing to 2.1 min.", "r²SCAN single point, 2 runs (spin-polarised, light settings): 27 s (12 atoms, 144 k-points) and 41 s (24 atoms, 72 k-points) on 16 vCPUs (Intel Xeon).", "r²SCAN relaxation (6 atoms, 400 k-points, 5 steps): 27 s on 4 vCPUs (Intel Xeon).", "r²SCAN single point with band energies (6 atoms, 400 k-points, bands at 172 k-points): 33 s on 4 vCPUs (Intel Xeon).", "r²SCAN single point with density of states (6 atoms, 147 k-points, 1,176-point k-mesh for the density of states): 18 s on 4 vCPUs (Intel Xeon).", "r²SCAN+SOC single point with density of states (6 atoms, 147 k-points, 1,176-point k-mesh for the density of states): 28 s on 16 vCPUs (Intel Xeon).", "Together these used 40 vCPU-minutes."]}}